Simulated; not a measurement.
{"formula": "Na2CaRuCl8", "space_group": "P2/m", "property": "magnetic ground state among collinear orders", "method": {"name": "r²SCAN+rVV10", "program": "dft", "known_error": "On insulators without a U in our tests, it told rightly whether a magnet has a net moment or is an antiferromagnet in 124 of 135, missed measured ordered moments by 0.4 μB on average, and gave an order to 9 of 22 that really have none. Its competing phases and elements may have used any of our builds. Put on one zero, their energies agreed within 0.13 meV per atom in nine of ten, but about one magnetic run in fifty ended in another state."}, "notes": ["The moments are spins alone, and a site's is that within a sphere whose radius is about 0.4 of its atom's shortest bond. That holds only a third to three quarters of a 4d or 5d ion's spin.", "A label such as Cl2 counts that element's sites, in the structure's order.", "Without a U, the gap in r²SCAN+rVV10 of a compound with moments on an open d shell can be several times too narrow."], "caution": "Some of these results are doubtful; see the notes after them.", "structure": {"cell": {"a": 6.002, "b": 7.898, "c": 6.285, "beta": 90.84}, "sites": [["Na", "2i", 0, 0.2496, 0], ["Ca", "1g", 0.5, 0, 0.5], ["Ru", "1h", 0.5, 0.5, 0.5], ["Cl", "2m", 0.2367, 0, 0.1666], ["Cl", "2n", 0.2849, 0.5, 0.1929], ["Cl", "4o", 0.2715, 0.2878, 0.6443]], "relaxed_in": "r²SCAN+rVV10", "starting_structure": "a calculated one from the Alexandria database"}, "values": {"magnetic_order": "antiferromagnetic", "kind_of_order_is_decided_in_this_method": true, "net_moment_μB_per_formula_unit": 0.0, "site_moments_μB": {"Ru": [1.28, -1.28], "Cl2": [0.09, -0.09]}, "list_of_orders": [{"order": "the ground state's order (spins opposed in none of the Ru–Ru pairs at 6.00 Å, all at 6.29 Å and all at 7.90 Å)", "energy_meV_per_magnetic_atom": -5.7}, {"order": "spins opposed in none of the Ru–Ru pairs at 6.00 Å, all at 6.29 Å and none at 7.90 Å", "energy_meV_per_magnetic_atom": -5.4}, {"order": "spins opposed in all of the Ru–Ru pairs at 6.00 Å, all at 6.29 Å and all at 7.90 Å", "energy_meV_per_magnetic_atom": -5.3}, {"order": "spins opposed in all of the Ru–Ru pairs at 6.00 Å, all at 6.29 Å and none at 7.90 Å", "energy_meV_per_magnetic_atom": -4.9}, {"order": "parallel spins", "energy_meV_per_magnetic_atom": 0}]}, "ground_state": {"method": "r²SCAN+rVV10", "program": "dft", "energy_above_hull_meV_per_atom": 64}, "notes_on_the_results": {"notes": ["By their coarse meshes of k-points, the list's energies can be several meV off.", "Spins are parallel out to 6.00 Å, and opposed in all of the Ru–Ru pairs at 6.29 Å and in all at 7.90 Å. The spins form alternating (011) layers, 4.9 Å apart. With its spins parallel, the net moment is 2.00 μB per formula unit, which counts the spin outside the spheres too.", "This is the lowest state found from nine collinear starts. The list's distances and energies, per Ru, are from rougher runs with fewer k-points, on the structure relaxed from parallel spins. With the full k-points, and relaxed only where that promised a gain, this state lies 5.7 meV per Ru below parallel spins. Relaxing this order promised next to no gain, so its structure is the one to which the parallel start relaxed. The list leaves out further states, from −0.4 up.", "The ground state leaves out spin–orbit coupling, which is strong on Ru, and can change or remove the moments, and with them the order and any gap."]}}